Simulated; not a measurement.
{"formula": "BaGePoO6", "space_group": "P-6c2", "property": "relaxed structure and formation energy", "method": {"name": "r²SCAN", "program": "our DFT code", "known_error": "On oxides and halides in our tests, it missed measured formation enthalpies by 0.07 eV per atom and volumes by 1% on average."}, "notes": ["A learned potential took the relaxation's first steps, and DFT finished it. No distortion of lower symmetry was looked for, except any that an order of spins or orbitals brings, so the crystal may be unstable against one.", "The values with spin–orbit coupling rest on a further run, with no atom moved. All the others leave it out. In our tests on six compounds, our DFT code and VASP differed by 0.01 eV per atom on average in the coupling's effect on the formation energy.", "The hull is built from a list of measured and predicted phases of these elements, in the same method. Most of those were relaxed by a learned potential and then loosely by DFT, which in a few left the potential's cell as it was.", "Without spin–orbit coupling, which lowers free atoms of Tl, Pb, Bi and Po, the cohesive energy is too high.", "The density takes Po's mass number as 209.", "Our list of phases has no other structure of this formula, so none was compared.", "Nearly all the compounds of Po from which the hull is built are copies of like elements' compounds, so a missing competing phase is likelier than usual.", "Polonium has no stable isotope, so this crystal is radioactive."], "caution": "Some of these results are doubtful; see the notes after them.", "values": {"formation_energy_eV_per_atom": -1.715, "energy_above_hull_meV_per_atom": 42, "cohesive_energy_eV_per_atom": 4.51, "band_gap_eV": 2.03, "gap_is_direct": false, "least_direct_gap_eV": 2.3, "density_g_per_cm3": 6.13, "volume_Å3_per_atom": 15.5, "magnetic_order": "none", "formation_energy_with_spin_orbit_eV_per_atom": -1.636, "band_gap_with_spin_orbit_eV": 2.06, "least_direct_gap_with_spin_orbit_eV": 2.32, "dimensions_of_bonding": 3, "is_polar": false, "nearest_neighbours_Å": {"Ge–O": 1.91, "Po–O": 2.05, "Ba–O": 2.71}, "neighbours": {"Ba": "6 O at 2.71 Å [BaO₆ trigonal prism]", "Ge": "6 O at 1.91 Å [GeO₆ octahedron, angles 83 to 99°]", "Po": "6 O at 2.05 Å [PoO₆ octahedron, angles 77 to 99°]", "O": "1 Ge at 1.91 Å, 1 Po at 2.05 Å (Ge–O–Po 100°) and 1 Ba at 2.71 Å"}, "shortest_distances_of_other_pairs_Å": {"Ge–Po": 3.04}, "lowest_mixture_of_other_formulas": [{"formula": "BaGeO3", "space_group": "C2/c", "share_of_atoms": 0.556, "formation_energy_eV_per_atom": -2.502, "structure_is_from": "OQMD"}, {"formula": "PoO2", "space_group": "Pbca", "share_of_atoms": 0.333, "formation_energy_eV_per_atom": -1.09, "structure_is_by_analogy": true}, {"formula": "O2", "space_group": "C2/m", "share_of_atoms": 0.111, "formation_energy_eV_per_atom": -0.028, "structure_is_from": "the Materials Project"}], "energy_above_that_mixture_meV_per_atom": 42}, "structure": {"cell": {"a": 5.258, "c": 11.653}, "sites": [["Ba", "2b", 0, 0, 0.25], ["Ge", "2c", "1/3", "2/3", 0], ["Po", "2e", "2/3", "1/3", 0], ["O", "12l", 0.0195, 0.3951, 0.0961]], "relaxed_in": "r²SCAN", "before_relaxation": {"source": "a guess, made by putting other elements into another crystal's structure, with its cell estimated from like compounds, by learned potentials and a fit to DFT's volumes", "space_group": "P-6c2", "cell": {"a": 5.271, "c": 11.687}, "sites": [["Ba", "2b", 0, 0, 0.25], ["Ge", "2c", "1/3", "2/3", 0], ["Po", "2e", "2/3", "1/3", 0], ["O", "12l", 0.0216, 0.3973, 0.0956]]}}, "notes_on_the_results": {"notes": ["Through its 6 O, Ba shares corners with 6 Ge and 6 Po. Through its 6 O, Ge shares edges with 3 Po, and corners with 6 Ba. Through its 6 O, Po shares edges with 3 Ge, and corners with 6 Ba.", "The formation energy is relative to bcc Ba, diamond Ge, simple cubic Po and O₂ molecules.", "The PoO₂ in the mixture lies 73 meV per atom below a measured form, which is in space group Fm-3m (COD 1534201).", "The relaxed crystal is itself among the listed phases, one built by analogy with a form of BaGeTeO₆.", "No moments survive from a start with parallel spins.", "The band gap is indirect, from K to Γ. The least direct gap lies at Γ.", "Spin–orbit coupling narrows the gap in r²SCAN little, if at all. In our tests on such compounds of Pb, Bi or Po, that gap was typically 20 to 30% narrower than HSE06's, which may itself be too wide."]}, "run_times": {"relaxation_and_ground_state": ["The learned potential PET-MAD, first guess at the structure, which DFT may not use (18 atoms): 11 s on 4 vCPUs (AMD EPYC).", "Our DFT code, r²SCAN single point, 3 runs (18 atoms): from 5 s (32 k-points) to 20 s (50 k-points, spin-polarised) on 4 vCPUs (AMD EPYC), summing to 40 s.", "Our DFT code, r²SCAN relaxation (18 atoms, 50 k-points, 9 steps): 53 s on 4 vCPUs (AMD EPYC).", "Our DFT code, r²SCAN single point with band energies, 2 runs (18 atoms, 50 k-points): 12 s (bands at 12 k-points) and 25 s (bands at 37 k-points) on 4 vCPUs (AMD EPYC).", "Our DFT code, r²SCAN+SOC single point with band energies (18 atoms, 32 k-points, bands at 10 k-points): 24 s on 16 vCPUs (AMD EPYC).", "Together these used 16 vCPU-minutes."]}}